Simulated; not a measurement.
{"formula": "GaAl7O12", "space_group": "R-3", "property": "point defect", "of": {"defect": "Ga on Al's site", "site": ["Al", "18f", 0.0017, 0.5011, 0.1475]}, "method": {"name": "DD-RSH-CAM supercell at one k-point, with the atoms relaxed from where r²SCAN left them after a search in PBEsol, and corrected for its size, with r²SCAN's changes of energy in a larger supercell of 160 atoms", "program": "VASP 6.6.1, with our DFT code for the band gap and the permittivities, and pydefect 0.10.1 for the correction", "known_error": "This sort of defect wasn't checked systematically, but donors' levels deeper than 0.1 eV were 0.4 eV from measured ones on average, and anion vacancies' 0.2 eV; those tests had no larger supercell and no relaxation in the hybrid."}, "notes": ["In our tests on nine oxides of Zn, Cd or main-group metals, DD-RSH-CAM's gap was always wider than the measured one, by 0.7 eV on average. So this gap may be too wide, and levels may lie nearer one edge or both than is given.", "The remaining notes are on the crystal's structure and ground state.", "The gap in r²SCAN is typically 20 to 30% too narrow, by our tests."], "caution": "Some of these results are doubtful; see the notes after them.", "structure": {"cell": {"a": 9.575, "c": 13.056}, "sites": [["Ga", "6c", 0, 0, 0.1435], ["Al", "6c", 0, 0, 0.3511], ["Al", "18f", 0.0017, 0.5011, 0.1475], ["Al", "18f", 0.0024, 0.5004, 0.3514], ["O", "18f", 0.0005, 0.347, 0.7513], ["O", "18f", 0.0025, 0.1565, 0.2523], ["O", "18f", 0.0138, 0.179, 0.5833], ["O", "18f", 0.0139, 0.8276, 0.0815]], "relaxed_in": "r²SCAN", "starting_structure": "an ordered model of a disordered alloy, made by putting other elements into a structure from the Materials Project or the Crystallography Open Database and relaxing it with the learned potential PET-OMat"}, "values": {"host_band_gap_eV": 9.38, "stable_charges": null, "transition_levels": [{"charges": "+2/+1", "above_valence_band_eV": null, "below_conduction_band_eV": null}, {"charges": "+1/0", "above_valence_band_eV": null, "below_conduction_band_eV": null}, {"charges": "0/-2", "above_valence_band_eV": null, "below_conduction_band_eV": null}]}, "ground_state": {"method": "r²SCAN", "program": "our DFT code", "energy_above_hull_meV_per_atom": 8, "magnetic_order": "none"}, "notes_on_the_results": {"notes": ["Charges from +2 to −2 were calculated, in a supercell of 80 atoms whose images lie 9.6 Å apart. There, at one mean-value k-point, away from Γ, VASP relaxed 142 defect structures with PBEsol, and then, with r²SCAN, the best at each charge that the defect held. A relaxation stops, often at its first step in the second functional, once it is predicted to gain under 4 meV more in the first or 8 meV in the second, and that gain is counted. One that runs out of steps may have up to 50 meV left. The size correction (after Kumagai and Oba) uses a static permittivity of 9.6 to 12.0 by axis. Each of three sites of Al had its own search through the charges. The numbers here are for the site Al2, on which the defect costs least in r²SCAN, to within 0.1 eV, in mid-gap.", "VASP then relaxed the perfect cell and five of the defect's structures in DD-RSH-CAM, on the same lattice. The perfect cell's atoms moved by up to 0.01 Å, which gained 0.02 eV, and the defect's structures were given the same moves beforehand. The valence-band top is the perfect cell's highest level, moved by r²SCAN's step from its k-point to the true top. The gap of 9.38 eV is DD-RSH-CAM's by our DFT code on r²SCAN's structure, plus the 0.05 eV by which relaxing widened it at the cell's k-point. DD-RSH-CAM's share of exact exchange falls from 100% at short range to 32% at long range, which is the inverse of the crystal's electronic permittivity, and is half way between at 0.3 Å.", "The study in r²SCAN has these doubts. At a charge of −2, but for the move of the conduction-band bottom to HSE06's, electrons are bound hardly more deeply than in the perfect crystal, if at all, and may lie on the host. So that charge isn't counted. A hole traps itself beside it by 0.91 eV, and in the perfect crystal by 0.85 eV, so the defect hardly binds it, and the energy and levels at a charge of +1 aren't counted. Whether a charge more negative than 0 is stable isn't known, since that turns on an energy that this method can't give. The hybrid started only from its structures, so a level beside a charge of +1 and −2 isn't settled here either.", "With r²SCAN, VASP also relaxed the states that are stable or nearly so in a larger supercell, of 160 atoms whose images lie 11.9 Å apart, and corrected them likewise. That changed their energies by +0.01 eV at +1, 0.00 eV at 0, −0.07 eV at −1 and −0.24 eV at −2. DD-RSH-CAM wasn't run in that cell, and its energies at those charges are given the same changes.", "As the Fermi level rises through the gap, the defect's charge seems to go from +2 to +1, then 0, then −2. (+2/+1) isn't settled, and came out 0.97 eV above the valence-band top and 8.42 eV below the conduction-band bottom. (+1/0) isn't settled, and came out 1.66 eV above the valence-band top and 7.72 eV below the conduction-band bottom. (0/−2) isn't settled, and came out 8.64 eV above the valence-band top and 0.74 eV below the conduction-band bottom. It takes more than one electron at once (negative U), and there the charge −1 lies 0.43 eV higher.", "Counting from the valence-band top, the study from r²SCAN's energies, in HSE06's gap of 7.4 eV, has (+1/0) at 0.91 eV; (0/−2) at 7.29 eV. That puts (+1/0) 6.50 eV and (0/−2) 0.12 eV below HSE06's conduction-band bottom. That study's energy at a charge of +1 isn't plain r²SCAN's, whose self-interaction tends to spread a carrier. The trapped hole's energy is taken from its orbital, as calculated in the same structure without that carrier. Not all of that study's levels are settled.", "At a charge of 0, it has 6 O at 1.90 to 2.07 Å, where Al had 6 O at 1.86 to 1.99 Å. At a charge of +1, with one unpaired electron and 82% of the atoms' spin on one O, it has 5 O at 1.83 to 2.09 Å, where Al had 6 O at 1.86 to 1.99 Å (of which 1 O is now 2.35 Å away). At a charge of −2, it has 6 O at 1.87 to 2.10 Å, where Al had 6 O at 1.86 to 1.99 Å. At a charge of +2, it has 6 O at 1.80 to 2.18 Å, where Al had 6 O at 1.86 to 1.99 Å, and lies 0.3 Å off the site, and one O atom has moved 0.8 Å off its site.", "The defect's own relaxation in DD-RSH-CAM gained 0.11 eV at +2, 0.05 eV at +1, 0.01 eV at 0, 0.02 eV at −1 and 0.03 eV at −2. With self-interaction taken out, the study in r²SCAN traps a hole 0.91 eV from the valence-band top, at a charge of +1. Methods can differ by half an eV or more on such a carrier, even on one structure.", "The following capture's numbers are only for information, and aren't settled, since its level isn't. At a charge of +1 the defect can capture an electron from the conduction-band bottom, which frees 7.72 eV. The atoms then move, by 2.2 amu^½ Å in mass-weighted distance, and give 1.84 eV to phonons, so the emission peaks at 5.88 eV. Of that relaxation, 0.46 eV is the correction for the cell's size, mostly for the ions' polarisation beyond it. The motion and its forces are only those within the cell. By the forces that set off that motion, the phonons' mean energy is 69 meV, and so the Huang–Rhys factor is 27. That makes the band 0.84 eV wide at half its height in the cold, and 0.90 eV at 300 K. The two states' parabolas cross 4.7 eV up, which is the classical barrier to capture without light. Any error in DD-RSH-CAM's gap passes into these energies.", "The levels on the other sites are only for information, and are from r²SCAN's energies in the first supercell, counted from HSE06's valence-band top. On Al3 it costs 0.05 eV more in mid-gap, and has (+1/0) at 0.96 eV; (0/−2) at 7.36 eV. On Al1 it costs 0.05 eV more in mid-gap, and has (+1/0) at 0.88 eV; (0/−2) at 7.29 eV.", "An electron that might trap itself beside it wasn't sought. This Ga has no valence electron left to give once the defect's charge is 0, so at +2 the further holes are on the host's atoms, some of which may have formed a new bond. Only the nearest neighbours are listed, so longer bonds may be left out. An element's sites are numbered in the order in which the structure lists them."]}, "run_times": {"this_property": ["Our DFT code, r²SCAN DFPT permittivity and Born charges with their ground state (40 atoms, 32 k-points, further k-points of its own for the field's response): 16 s on 16 vCPUs (AMD EPYC).", "Our DFT code, RPA@r²SCAN dielectric matrix at one q-point with its ground state (40 atoms, 4 k-points, 1,442 empty bands, 150 eV screening cutoff): 44 s on 16 vCPUs (AMD EPYC).", "Our DFT code, DD-RSH-CAM single point (40 atoms, 3×3×3 k-mesh): 61 s on 16 vCPUs (AMD EPYC).", "Our DFT code, DD-RSH-CAM's screened stand-in single point with band energies (40 atoms, 3×3×3 k-mesh, bands at 4 k-points): 2.1 min on 16 vCPUs (AMD EPYC).", "Our DFT code, r²SCAN single point (40 atoms, 32 k-points): 21 s on 4 vCPUs (AMD EPYC 7R32).", "Our DFT code, HSE06 single point with band energies (40 atoms, 3×3×3 k-mesh, bands at 4 k-points): 71 s on 16 vCPUs (AMD EPYC 9R45).", "Our DFT code, r²SCAN single point with band energies (40 atoms, 54 k-points, bands at 4 k-points): 31 s on 4 vCPUs (AMD EPYC 7R43).", "Our DFT code, r²SCAN DFPT Γ-point phonons, permittivity and Born charges with their ground state (40 atoms, 32 k-points, further k-points of its own for the field's response): 69 s on 16 vCPUs (AMD EPYC).", "pydefect, finite-size charge corrections, 176 runs: 2 to 6 s each on 4 vCPUs, summing to 6.3 min.", "Its runs, timed or not, include those on the perfect crystal, and the semilocal search for the defect's structures."]}}